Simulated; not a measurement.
{"formula": "Ga2Se3", "space_group": "Cc", "property": "formation and cohesive energy", "units": {"formation energy": "eV per atom", "cohesive energy": "eV per atom"}, "notes": ["The measured volume is a single paper's, mostly at room temperature, and other papers' can differ from it by 1 or 2%.", "These energies are for 0 K, without zero-point motion, and without spin–orbit coupling unless their method names it.", "The starting structure is a measured one from the Crystallography Open Database, with 10 atoms in the primitive cell.", "A method without structure_from relaxed the crystal itself. Its time sums all of its runs on this crystal, with any search of magnetic orders. A method with structure_from starts from that ground state, whose runs its time leaves out, and so does one with relaxed_again_from, which then relaxes the crystal by its own method. Runs on elements and free atoms, which many crystals share, are mostly left out too. Machines differ, so like runs' times can differ severalfold. K-points are counted before symmetry."], "calculated": {"the local density approximation": [{"method": "LDA", "program": "our DFT code", "notes": ["Its PAW files were made for PBE, and in tests two programs' LDA formation energies typically differed by 0.01 eV per atom, and by 0.02 in oxides."], "values": {"formation energy": -0.55}, "volume_above_measured_percent": -4.3, "vCPU_hours": 0.12, "longest_run": "Our DFT code, LDA single point with band energies (10 atoms, 36 k-points, bands at 97 k-points): 41 s on 4 vCPUs (AMD EPYC)"}], "GGAs": [{"method": "AM05", "program": "VASP 6.6.1", "values": {"formation energy": -0.573}, "volume_above_measured_percent": 2.2}, {"method": "BLYP", "program": "our DFT code", "values": {"formation energy": -0.595}, "volume_above_measured_percent": 15.6, "vCPU_hours": 0.2, "longest_run": "Our DFT code, BLYP relaxation (10 atoms, 80 k-points, 4 steps): 39 s on 4 vCPUs (AMD EPYC)"}, {"method": "PBE", "program": "VASP 6.6.1", "values": {"formation energy": -0.584}, "volume_above_measured_percent": 6.9}, {"method": "PBE", "program": "our DFT code", "values": {"formation energy": -0.588}, "volume_above_measured_percent": 6.9, "vCPU_hours": 0.13, "longest_run": "Our DFT code, PBE single point (10 atoms, 160 k-points): 35 s on 4 vCPUs (Intel Xeon)"}, {"method": "PBEsol", "program": "our DFT code", "values": {"formation energy": -0.561}, "volume_above_measured_percent": -0.5, "vCPU_hours": 0.12, "longest_run": "Our DFT code, PBEsol single point (10 atoms, 192 k-points): 41 s on 4 vCPUs (Intel Xeon)"}, {"method": "PBEsol", "program": "VASP 6.6.1", "values": {"formation energy": -0.556}, "volume_above_measured_percent": -0.4}, {"method": "revPBE", "program": "our DFT code", "values": {"formation energy": -0.56}, "volume_above_measured_percent": 11.8, "vCPU_hours": 0.14, "longest_run": "Our DFT code, revPBE single point (10 atoms, 135 k-points): 35 s on 4 vCPUs (AMD EPYC)"}, {"method": "RPBE", "program": "our DFT code", "values": {"formation energy": -0.556}, "volume_above_measured_percent": 13.7, "vCPU_hours": 0.14, "longest_run": "Our DFT code, RPBE single point (10 atoms, 135 k-points): 33 s on 4 vCPUs (Intel Xeon)"}], "GGAs with dispersion forces": [{"method": "BEEF-vdW", "program": "VASP 6.6.1", "values": {"formation energy": -0.591}, "volume_above_measured_percent": 8.7}, {"method": "optB86b-vdW", "program": "VASP 6.6.1", "values": {"formation energy": -0.565}, "volume_above_measured_percent": 1.9}, {"method": "optB88-vdW", "program": "VASP 6.6.1", "values": {"formation energy": -0.58}, "volume_above_measured_percent": 3.9}, {"method": "PBE+D3", "program": "our DFT code", "values": {"formation energy": -0.572}, "volume_above_measured_percent": 0.0, "vCPU_hours": 0.15, "longest_run": "Our DFT code, PBE+D3 single point (10 atoms, 180 k-points): 38 s on 4 vCPUs (AMD EPYC)"}, {"method": "rev-vdW-DF2", "program": "VASP 6.6.1", "values": {"formation energy": -0.563}, "volume_above_measured_percent": 2.2}, {"method": "revPBE+D3", "program": "our DFT code", "values": {"formation energy": -0.568}, "volume_above_measured_percent": -2.2, "vCPU_hours": 0.13, "longest_run": "Our DFT code, revPBE+D3 single point (10 atoms, 192 k-points): 38 s on 4 vCPUs (Intel Xeon)"}, {"method": "rVV10", "program": "VASP 6.6.1", "values": {"formation energy": -0.55}, "volume_above_measured_percent": 5.6}, {"method": "vdW-DF-cx", "program": "VASP 6.6.1", "values": {"formation energy": -0.553}, "volume_above_measured_percent": -0.2}, {"method": "vdW-DF2", "program": "VASP 6.6.1", "values": {"formation energy": -0.566}, "volume_above_measured_percent": 14.9}, {"method": "vdW-DF3-opt2", "program": "VASP 6.6.1", "values": {"formation energy": -0.557}, "volume_above_measured_percent": 1.2}], "meta-GGAs": [{"method": "LAK", "program": "VASP 6.6.1", "values": {"formation energy": -0.722}, "volume_above_measured_percent": 7.4}, {"method": "MS2", "program": "VASP 6.6.1", "values": {"formation energy": -0.591}, "volume_above_measured_percent": 2.3}, {"method": "OFR2", "program": "VASP 6.6.1", "notes": ["In our tests this functional took one or more elements, which it isn't run on, to energies that seem too low by over 0.1 eV per atom. A compound could do the same."], "values": {"formation energy": -0.62}, "volume_above_measured_percent": -0.1}, {"method": "revTPSS", "program": "VASP 6.6.1", "notes": ["In our tests this functional took one or more elements, which it isn't run on, to energies that seem too low by over 0.1 eV per atom. A compound could do the same."], "values": {"formation energy": -0.587}, "volume_above_measured_percent": 2.2}, {"method": "r²SCAN", "program": "our DFT code", "values": {"formation energy": -0.704, "cohesive energy": 3.36}, "volume_above_measured_percent": 2.8, "vCPU_hours": 0.16, "longest_run": "Our DFT code, r²SCAN single point (10 atoms, 180 k-points): 80 s on 4 vCPUs (AMD EPYC 7R43)"}, {"method": "r²SCAN", "program": "VASP 6.6.1", "values": {"formation energy": -0.699, "cohesive energy": 3.35}, "volume_above_measured_percent": 2.7}, {"method": "r²SCAN", "program": "ABINIT 10.8.3", "values": {"formation energy": -0.704}, "volume_above_measured_percent": 2.5}, {"method": "r²SCAN+D3", "program": "our DFT code", "values": {"formation energy": -0.7}, "volume_above_measured_percent": 0.2, "vCPU_hours": 0.14, "longest_run": "Our DFT code, r²SCAN+D3 single point (10 atoms, 180 k-points): 29 s on 4 vCPUs (AMD EPYC)"}, {"method": "r²SCAN+D4", "program": "our DFT code", "values": {"formation energy": -0.699}, "volume_above_measured_percent": 0.6, "vCPU_hours": 0.23, "longest_run": "Our DFT code, r²SCAN+D4 single point (10 atoms, 180 k-points): 45 s on 4 vCPUs (Intel Xeon)"}, {"method": "r²SCAN+rVV10", "program": "our DFT code", "values": {"formation energy": -0.694, "cohesive energy": 3.53}, "volume_above_measured_percent": 0.2, "vCPU_hours": 0.15, "longest_run": "Our DFT code, r²SCAN+rVV10 single point (10 atoms, 36 k-points, spin-polarised): 28 s on 4 vCPUs (AMD EPYC)"}, {"method": "r²SCAN-L", "program": "VASP 6.6.1", "notes": ["In our tests this functional took one or more elements, which it isn't run on, to energies that seem too low by over 0.1 eV per atom. A compound could do the same."], "values": {"formation energy": -0.661}, "volume_above_measured_percent": 3.4}, {"method": "SCAN", "program": "VASP 6.6.1", "values": {"formation energy": -0.628}, "volume_above_measured_percent": 2.1}], "hybrid functionals": [{"method": "B3LYP", "program": "our DFT code", "values": {"formation energy": -0.708}, "volume_above_measured_percent": 10.6, "vCPU_hours": 0.68, "longest_run": "Our DFT code, r²SCAN single point (10 atoms, 180 k-points): 80 s on 4 vCPUs (AMD EPYC 7R43)"}, {"method": "HSE06", "program": "our DFT code", "values": {"formation energy": -0.701}, "volume_above_measured_percent": 3.8, "vCPU_hours": 0.57, "longest_run": "Our DFT code, r²SCAN single point (10 atoms, 180 k-points): 80 s on 4 vCPUs (AMD EPYC 7R43)"}, {"method": "HSE06", "program": "VASP 6.6.1", "values": {"formation energy": -0.697}, "volume_above_measured_percent": 3.7}, {"method": "HSE06+D3", "program": "our DFT code", "values": {"formation energy": -0.699}, "volume_above_measured_percent": -3.3, "vCPU_hours": 0.42, "longest_run": "Our DFT code, r²SCAN+rVV10 single point (10 atoms, 36 k-points, spin-polarised): 28 s on 4 vCPUs (AMD EPYC)"}, {"method": "HSEsol", "program": "our DFT code", "values": {"formation energy": -0.7}, "volume_above_measured_percent": -1.0, "vCPU_hours": 1.1, "longest_run": "Our DFT code, HSEsol relaxation (10 atoms, 3×3×3 k-mesh, 5 steps): 2.5 min on 16 vCPUs (AMD EPYC)"}, {"method": "PBE0", "program": "our DFT code", "values": {"formation energy": -0.713}, "volume_above_measured_percent": 3.4, "vCPU_hours": 0.52, "longest_run": "Our DFT code, r²SCAN single point (10 atoms, 180 k-points): 80 s on 4 vCPUs (AMD EPYC 7R43)"}, {"method": "r²SCAN0", "program": "our DFT code", "values": {"formation energy": -0.784}, "volume_above_measured_percent": 1.5, "vCPU_hours": 0.51, "longest_run": "Our DFT code, r²SCAN single point (10 atoms, 180 k-points): 80 s on 4 vCPUs (AMD EPYC 7R43)"}, {"method": "r²SCANh", "program": "our DFT code", "values": {"formation energy": -0.738}, "volume_above_measured_percent": 2.2, "vCPU_hours": 0.53, "longest_run": "Our DFT code, r²SCAN single point (10 atoms, 180 k-points): 80 s on 4 vCPUs (AMD EPYC 7R43)"}]}}